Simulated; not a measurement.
{"formula": "Pd3S", "space_group": "Cmcm", "property": "Bader charges", "method": {"name": "r²SCAN, with Bader's analysis of the density", "program": "our DFT code", "known_error": "In our tests on over 100 crystals, our DFT code's and VASP's mean charges of an element differed by 0.01 e in the median, and by about 0.3 e at most, in perchlorates, where our DFT code's match a calculation with all the electrons."}, "notes": ["A Bader charge is not an oxidation state: in a salt it's usually smaller, and in an alloy it also counts how the atoms share the space.", "Our own script averages the atoms' charges, and gives any maximum of the density on a bond between two like atoms of a non-metal or metalloid to those atoms.", "Electrons between the atoms, as in an electride, count as an atom's unless the density has a maximum there."], "structure": {"cell": {"a": 7.357, "b": 5.352, "c": 6.411}, "sites": [["Pd", "4a", 0, 0, 0], ["Pd", "8g", 0.1942, 0.3452, 0.25], ["S", "4c", 0, 0.6919, 0.25]], "relaxed_in": "r²SCAN", "starting_structure": "a calculated one from the Materials Project"}, "values": {"mean_charges_e": {"Pd": 0.13, "S": -0.38}, "mean_basin_volumes_Å3": {"Pd": 16.1, "S": 14.7}}, "ground_state": {"method": "r²SCAN", "program": "our DFT code", "energy_above_hull_meV_per_atom": 0, "magnetic_order": "none"}, "run_times": {"this_property": ["Our DFT code, r²SCAN single point with Bader charges (8 atoms, 648 k-points): 21 s on 4 vCPUs (AMD EPYC)."]}}